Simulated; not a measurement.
{"formula": "SrCuTe0.233S0.767F", "space_group": "P4/nmm", "property": "random alloy", "of": {"alloy": "SrCuTe1-xSxF", "x": 0.767}, "method": {"name": "r²SCAN on a special quasirandom cell of 120 atoms, at 0 K and without the entropy of mixing; the gap is HSE06's without spin–orbit coupling, self-consistent on one k-point, plus what a dense mesh adds in the end members, and with degenerate band edges averaged", "program": "The DFT code, and icet 4.0 for the arrangement", "known_error": "In our tests on 80 compounds of Cu or Ag, HSE06 missed the measured gap by 0.35 eV on average, and was usually too narrow; in 15 alloys, mostly of tetrahedral semiconductors, its bowing was 0.2 eV off on average."}, "notes": ["The distances are means over each shared site's 4 nearest atoms."], "structure": {"origin_choice": 2, "cell": {"a": 4.03, "c": 8.793}, "sites": [["Sr", "2c", 0.25, 0.25, 0.3375], ["Cu", "2a", 0.75, 0.25, 0], [{"Te": 0.233, "S": 0.767}, "2c", 0.25, 0.25, 0.8354], ["F", "2b", 0.75, 0.25, 0.5]], "relaxed_in": "r²SCAN", "starting_structure": "one between the relaxed SrCuTeF and SrCuSF, both begun in the structure of SrCuTeF, which is a calculated one from the Materials Project"}, "values": {"band_gap_eV": 2.74, "band_gap_with_spin_orbit_eV": 2.7, "gap_type": "direct", "valence_top_at": "Γ", "conduction_bottom_at": "Γ", "bowing_at_this_x_eV": 0.32, "end_members_gaps_in_this_structure_eV": {"SrCuTeF": 2.54, "SrCuSF": 2.88}, "mixing_energy_meV_per_atom": 12.2, "interaction_parameter_eV_per_shared_site": 0.274, "formation_energy_eV_per_atom": -2.25, "density_g_per_cm3": 5.22, "volume_Å3_per_atom": 17.85, "volume_above_vegards_law_percent": 1.2, "mean_nearest_neighbour_distances_Å": {"Cu–Te": 2.68, "Cu–S": 2.45}}, "ground_state": {"method": "r²SCAN", "program": "dft", "energy_above_hull_meV_per_atom": 23}, "notes_on_the_results": {"notes": ["The gap with spin–orbit coupling is HSE06's, less the 0.04 eV that the coupling takes from r²SCAN's gap in this cell.", "Among measured and predicted phases the hull is of SrCuSF (P4/nmm), SrF2 (Fm-3m), Cu7Te4 (P-3m1), SrS (Fm-3m) and Cu, and lies 11 meV per atom below the end members in this structure, from which the mixing energy is taken.", "The structure is the supercell's average, in SrCuTeF's symmetry, and the atoms lie up to 0.77 Å from its sites. A learned potential took the relaxation's first steps, and DFT finished it.", "The formation energy is relative to fcc Sr (ferromagnetic in r²SCAN, unlike the real metal; the moments lower that metal by about 8 meV per Sr atom), fcc Cu, orthorhombic S₈, trigonal Te and F₂ molecules."]}, "run_times": {"this_property": ["r²SCAN single point, 3 runs (8 atoms): from 4 s (75 k-points) to 10 s (64 k-points, spin-polarised) on 4 vCPUs (AMD EPYC), summing to 23 s.", "r²SCAN relaxation (8 atoms, 64 k-points, 6 steps): 14 s on 4 vCPUs (AMD EPYC).", "r²SCAN single point with band energies, 2 runs (8 atoms, 64 k-points): 6 s (bands at 3 k-points) and 12 s (bands at 58 k-points) on 4 vCPUs (AMD EPYC).", "r²SCAN+SOC single point with band energies (8 atoms, 75 k-points, bands at 9 k-points): 13 s on 4 vCPUs (AMD EPYC).", "r²SCAN+SOC single point with band energies (8 atoms, 75 k-points, with a search for the band edges over many further k-points): 7 s on 16 vCPUs (AMD EPYC).", "The learned potential PET-MAD, first guess at the structure, which DFT may not use (8 atoms): 9 s on 4 vCPUs (AMD EPYC).", "r²SCAN single point, 5 runs (8 atoms): from 8 s (294 k-points) to 15 s (120 k-points) on 4 vCPUs (AMD EPYC), summing to 53 s.", "r²SCAN relaxation, 2 runs (8 atoms): 10 s (64 k-points, 6 steps) and 10 s (75 k-points, 5 steps) on 4 vCPUs (AMD EPYC).", "r²SCAN relaxation (120 atoms, 2×2×2 k-mesh, 7 steps): 3.6 min on 16 vCPUs (AMD EPYC).", "r²SCAN single point with band energies, 4 runs (8 atoms): from 6 s (64 k-points, bands at 3 k-points) to 10 s (64 k-points, bands at 63 k-points) on 4 vCPUs (AMD EPYC), summing to 29 s.", "r²SCAN single point with band energies (120 atoms, 1 k-point, bands at 1 k-point): 30 s on 16 vCPUs (AMD EPYC).", "The learned potential PET-MAD, relaxations of the shaken end members, with the choice of their supercell (120 atoms): 65 s on 4 vCPUs (AMD EPYC).", "HSE06 single point with band energies, 4 runs (8 atoms, bands at 1 k-point): from 12 s (64 k-points) to 13 s (15 k-points) on 16 vCPUs (AMD EPYC), summing to 49 s.", "icet and the learned potential PET-MAD, search for a special quasirandom structure, and its relaxation to start DFT from (120 atoms): 95 s on 4 vCPUs (AMD EPYC).", "r²SCAN+SOC single point with band energies, 2 runs (8 atoms, 15 k-points, bands at 1 k-point): 9 to 15 s each on 4 vCPUs (AMD EPYC).", "r²SCAN+SOC single point with band energies (120 atoms, 1 k-point, bands at 1 k-point): 2.5 min on 16 vCPUs (AMD EPYC).", "HSE06 single point with unfolded bands (120 atoms, 1 k-point, bands at 1 k-point): 21 min on 32 vCPUs (AMD EPYC).", "Together these used 14 vCPU-hours.", "Of these, the runs added for a random alloy's supercell (methods run: r²SCAN, a learned potential, HSE06, r²SCAN+SOC) used 14 vCPU-hours.", "A calculation may also rest on runs that weren't added for it.", "Its runs, timed or not, include those on its pure end members."]}}